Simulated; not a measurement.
{"formula": "Mg3Ta2Al18", "space_group": "Fd-3m", "property": "Bader charges", "method": {"name": "r²SCAN, with Bader's analysis of the density", "program": "our DFT code", "known_error": "In our tests on over 100 crystals, our DFT code's and VASP's mean charges of an element differed by 0.01 e in the median, and by about 0.3 e at most, in perchlorates, where our DFT code's match a calculation with all the electrons."}, "notes": ["Sites are numbered by element in the order of the structure's list, and are given only where an element's atoms differ by 0.05 e or more.", "A Bader charge is not an oxidation state: in a salt it's usually smaller, and in an alloy it also counts how the atoms share the space.", "Our own script averages the atoms' charges, and gives any maximum of the density on a bond between two like atoms of a non-metal or metalloid to those atoms.", "Electrons between the atoms, as in an electride, count as an atom's unless the density has a maximum there.", "The values leave out spin–orbit coupling."], "values": {"mean_charges_e": {"Mg": 1.51, "Ta": -2.85, "Al": 0.07}, "charges_of_unlike_sites_e": {"Al1": 0.67, "Al2": -0.24}, "mean_basin_volumes_Å3": {"Mg": 7.3, "Ta": 29.8, "Al": 17.6}}, "structure": {"origin_choice": 2, "cell": {"a": 14.723}, "sites": [["Mg", "8a", 0.125, 0.125, 0.125], ["Mg", "16c", 0, 0, 0], ["Ta", "16d", 0.5, 0.5, 0.5], ["Al", "48f", 0.4828, 0.125, 0.125], ["Al", "96g", 0.0593, 0.0593, 0.3231]], "relaxed_in": "r²SCAN", "starting_structure": "a calculated one from the Materials Project"}, "ground_state": {"method": "r²SCAN", "program": "our DFT code", "energy_above_hull_meV_per_atom": 0, "magnetic_order": "none"}, "run_times": {"this_property": ["Our DFT code, r²SCAN single point with Bader charges (46 atoms, 5×5×5 k-mesh): 2.4 min on 16 vCPUs (AMD EPYC)."]}}